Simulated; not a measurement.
{"formula": "Mg2Pt9Sb", "space_group": "P4/mmm", "property": "Bader charges", "method": {"name": "r²SCAN, with Bader's analysis of the density", "program": "our DFT code", "known_error": "In our tests on over 100 crystals, our DFT code's and VASP's mean charges of an element differed by 0.01 e in the median, and by about 0.3 e at most, in perchlorates, where our DFT code's match a calculation with all the electrons."}, "notes": ["Sites are numbered by element in the order of the structure's list, and are given only where an element's atoms differ by 0.05 e or more.", "A Bader charge is not an oxidation state: in a salt it's usually smaller, and in an alloy it also counts how the atoms share the space.", "Our own script averages the atoms' charges, and gives any maximum of the density on a bond between two like atoms of a non-metal or metalloid to those atoms.", "Electrons between the atoms, as in an electride, count as an atom's unless the density has a maximum there.", "The values leave out spin–orbit coupling."], "values": {"mean_charges_e": {"Mg": 1.66, "Pt": -0.49, "Sb": 1.06}, "charges_of_unlike_sites_e": {"Pt1": -0.43, "Pt2": -0.56, "Pt3": -0.51, "Pt4": -0.45}, "mean_basin_volumes_Å3": {"Mg": 4.9, "Pt": 18.1, "Sb": 14.9}}, "structure": {"cell": {"a": 3.951, "c": 11.998}, "sites": [["Mg", "2g", 0, 0, 0.3396], ["Pt", "1c", 0.5, 0.5, 0], ["Pt", "2e", 0, 0.5, 0.5], ["Pt", "2h", 0.5, 0.5, 0.3373], ["Pt", "4i", 0, 0.5, 0.1749], ["Sb", "1a", 0, 0, 0]], "relaxed_in": "r²SCAN", "starting_structure": "a calculated one from the Alexandria database"}, "ground_state": {"method": "r²SCAN", "program": "our DFT code", "energy_above_hull_meV_per_atom": 24, "magnetic_order": "none"}, "run_times": {"this_property": ["Our DFT code, r²SCAN single point with Bader charges (12 atoms, 486 k-points): 35 s on 4 vCPUs (AMD EPYC)."]}}